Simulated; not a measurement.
{"formula": "V5Ru", "space_group": "Cmmm", "property": "magnetic ground state among collinear orders", "method": {"name": "r²SCAN", "program": "dft", "known_error": "On metals of V to Ni other than oxides and halides in our tests, it told rightly whether a magnet has a net moment or is an antiferromagnet in 82 of 96, made strong magnets' net moments 14% too large on average, and gave moments to 13 of 22 that have no magnetic order. Its competing phases and elements may have used any of our builds. Put on one zero, their energies agreed within 0.13 meV per atom in nine of ten, but about one magnetic run in fifty ended in another state."}, "notes": ["The moments are spins alone, and a site's is that within a sphere whose radius is about 0.4 of its atom's shortest bond.", "A label such as V1 counts that element's sites, in the structure's order.", "Moments that are too large can reverse the polarisation's sign, as they do in iron.", "In our tests r²SCAN made most magnetic metals' net moments too large, a few by over half. A weak moment can be several times too large, and even a large one may not be real."], "caution": "Some of these results are doubtful; see the notes after them.", "structure": {"cell": {"a": 4.222, "b": 8.942, "c": 4.179}, "sites": [["V", "2a", 0, 0, 0], ["V", "4i", 0, 0.3317, 0], ["V", "4j", 0, 0.1639, 0.5], ["Ru", "2c", 0.5, 0, 0.5]], "relaxed_in": "r²SCAN", "starting_structure": "a calculated one from the Open Quantum Materials Database"}, "values": {"magnetic_order": "ferromagnetic", "kind_of_order_is_decided_in_this_method": false, "net_moment_μB_per_formula_unit": 0.3, "magnetisation_T": 0.044, "site_moments_μB": {"V1": 0.42, "V2": -0.06, "V3": -0.05, "Ru": 0.04}, "spin_polarisation_at_fermi_level_percent": -18, "list_of_orders": [{"order": "parallel spins", "energy_meV_per_magnetic_atom": 0}, {"order": "no moments", "energy_meV_per_magnetic_atom": 2.4}]}, "ground_state": {"method": "r²SCAN", "program": "dft", "energy_above_hull_meV_per_atom": 1}, "notes_on_the_results": {"notes": ["By their coarse meshes of k-points, the list's energies can be several meV off.", "The polarisation is averaged over about 0.1 eV, and is negative since it favours the minority spin.", "The magnetic order is undecided, since the lowest states are too close to rank with confidence. The values are for one of them. DFT often gives a metal weak moments that the real one lacks, so this one's may not be real.", "This is the lowest state found from 14 collinear starts. The list's distances and energies, per magnetic atom, are from rougher runs with fewer k-points, on the structure relaxed from parallel spins. With the two compared states relaxed and with the full k-points, the best other state lies 1.5 meV per magnetic atom higher. The atoms that count as magnetic here are 1/5 of the V."]}}